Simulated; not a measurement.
{"formula": "Sc5HfIn2", "space_group": "Pbam", "property": "orbital make-up of the electronic states", "method": {"name": "r²SCAN, with Löwdin's projections of the states", "program": "our DFT code", "known_error": "In our tests on 61 crystals, our DFT code and VASP agreed within 0.05 eV on a centre and 1 point on a share nine times in ten, but another choice of orbitals often changes a share by 10 to 60% of itself, and typically moves a centre by 0.1 eV, or by 0.3 for an early metal's d and 0.7 for a metal's p."}, "notes": ["Our DFT code projects the states on free atoms' orbitals, made orthogonal by Löwdin's method, and our own script averages over energy, so counts and shares are approximate.", "A shell's centre is the mean energy of the middle 80% of its filled states, over all its element's atoms, and its marks are the means around their 10% and 90% points. Its count includes its share of the bonds, so a formally empty shell has one too.", "Energies are from the Fermi level, and states are counted down to −17 eV. A shell may have gaps between its marks, so its centre is a mean and needn't be a level. Weight in a distant band can pull a mark far out, and the centre too.", "Densities of states are of both spins, and are converged to about 5%, except beside narrow peaks and in dips. Those at the Fermi level are averaged over about 0.1 eV, so beside a steep edge they take in its tail.", "The rest of the states lies in shells that aren't named, such as most elements' outer s, or in no orbital, as between the atoms. Most metals' empty p shells aren't projected on, so their neighbours' counts and shares take in part of that weight.", "The d shell of Sc is wide enough to take in part of the neighbours' states, so its weight in the filled states and at the Fermi level can be too high.", "These states are calculated without spin–orbit coupling, which would split Hf 5d and In 5p.", "The remaining notes are on the crystal's structure and ground state.", "r²SCAN can give a metal moments that are too large, or that the real one lacks, and can choose the wrong order."], "structure": {"cell": {"a": 6.38, "b": 12.761, "c": 4.495}, "sites": [["Sc", "2a", 0, 0, 0], ["Sc", "4g", -0.0024, 0.251, 0], ["Sc", "4h", 0.2474, 0.6229, 0.5], ["Hf", "2c", 0, 0.5, 0], ["In", "4h", 0.2506, 0.875, 0.5]], "relaxed_in": "r²SCAN", "starting_structure": "a calculated one from the Alexandria database"}, "values": {"filled_shells": {"Sc 3d": {"electrons_per_atom": 1.8, "centre_eV": -1.2, "lower_mark_eV": -3.4, "upper_mark_eV": -0.2}, "Hf 5d": {"electrons_per_atom": 3.0, "centre_eV": -1.47, "lower_mark_eV": -3.8, "upper_mark_eV": -0.5}, "In 5s": {"electrons_per_atom": 1.2, "centre_eV": -6.06, "lower_mark_eV": -7.1, "upper_mark_eV": -3.7}, "In 5p": {"electrons_per_atom": 2.8, "centre_eV": -2.12, "lower_mark_eV": -4.0, "upper_mark_eV": -0.9}}, "states_at_the_fermi_level_per_eV_per_atom": 0.69, "mean_states_per_eV_per_atom_in_ranges_from_the_fermi_level": {"−1.5 to 0 eV": 0.97, "−0.3 to 0 eV": 0.65, "0 to 0.3 eV": 0.83, "0 to 1.5 eV": 1.08}, "shares_at_the_fermi_level_percent": {"Sc 3d": 68, "Hf 5d": 13, "In 5p": 10, "the rest": 8}, "states_at_the_fermi_level_per_eV_per_atom_of_its_element": {"Sc 3d": 0.75, "Hf 5d": 0.73, "In 5s": 0.01, "In 5p": 0.27}}, "ground_state": {"method": "r²SCAN", "program": "our DFT code", "energy_above_hull_meV_per_atom": 63, "magnetic_order": "ferromagnetic"}, "notes_on_the_results": {"notes": ["Within 1.5 eV of the Fermi level the density of states, per eV and atom and averaged over about 0.1 eV, is highest (1.63) at +0.80 eV. It stays above half of that from +0.12 to +1.13 eV. Within 1.5 eV of the Fermi level it is lowest (0.59) at −0.10 eV."]}, "run_times": {"this_property": ["Our DFT code, r²SCAN single point with density of states (16 atoms, 144 k-points, 990-point k-mesh for the density of states, spin-polarised): 2.4 min on 16 vCPUs (AMD EPYC)."]}}